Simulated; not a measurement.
{"formula": "RbCoOSe", "space_group": "P2_1", "property": "orbital make-up of the electronic states", "method": {"name": "r²SCAN+rVV10, with Löwdin's projections of the states", "program": "our DFT code", "known_error": "In our tests on 61 crystals, our DFT code and VASP agreed within 0.05 eV on a centre and 1 point on a share nine times in ten, but another choice of orbitals often changes a share by 10 to 60% of itself, and typically moves a centre by 0.1 eV, or by 0.3 for an early metal's d and 0.7 for a metal's p."}, "notes": ["Our DFT code projects the states on free atoms' orbitals, made orthogonal by Löwdin's method, and our own script averages over energy, so counts and shares are approximate.", "A shell's centre is the mean energy of the middle 80% of its filled states, over all its element's atoms, and its marks are the means around their 10% and 90% points. Its count includes its share of the bonds, so a formally empty shell has one too.", "What a shell has below the lowest energy that is counted, as in the 2s bands of N, O and F, is left out, so its count can be short.", "Energies are from the valence-band top, and states are counted down to −12 eV, or −17 for Rb 4p. A shell may have gaps between its marks, so its centre is a mean and needn't be a level. Weight in a distant band can pull a mark far out, and the centre too.", "The shares of the highest filled and the lowest empty state are means over any states that are degenerate with them. Those within 0.3 eV can differ, since a flatter band nearby can outweigh that state.", "The rest of the states lies in shells that aren't named, such as most elements' outer s, or in no orbital, as between the atoms. Most metals' empty p shells aren't projected on, so their neighbours' counts and shares take in part of that weight.", "These states are calculated without spin–orbit coupling, which would split Rb 4p and Se 4p.", "The remaining notes are on the crystal's structure and ground state.", "Without a U, the gap in r²SCAN+rVV10 of a compound with moments on an open d shell can be several times too narrow.", "r²SCAN+rVV10 can choose the wrong magnetic order, or give one to a crystal that really has none."], "caution": "The crystal's structure or ground state is in some doubt; see the notes after the results.", "values": {"filled_shells": {"Rb 4p": {"electrons_per_atom": 6.0, "centre_eV": -11.7, "lower_mark_eV": -12.3, "upper_mark_eV": -11.2}, "Co 3d": {"electrons_per_atom": 7.3, "centre_eV": -2.84, "lower_mark_eV": -5.9, "upper_mark_eV": -0.7}, "O 2p": {"electrons_per_atom": 5.2, "centre_eV": -4.67, "lower_mark_eV": -7.0, "upper_mark_eV": -1.4}, "Se 4p": {"electrons_per_atom": 4.7, "centre_eV": -2.46, "lower_mark_eV": -4.6, "upper_mark_eV": -1.0}}, "shares_within_0.3_eV_of_the_valence_band_top_percent": {"Co 3d": 61, "O 2p": 29, "Se 4p": 6, "the rest": 4}, "shares_within_0.3_eV_of_the_conduction_band_bottom_percent": {"Co 3d": 44, "Se 4p": 35, "O 2p": 4, "the rest": 17}, "shares_of_the_highest_filled_state_percent": {"Co 3d": 56, "O 2p": 34, "Se 4p": 6, "the rest": 4}, "shares_of_the_lowest_empty_state_percent": {"Se 4p": 38, "Co 3d": 35, "O 2p": 1, "the rest": 26}}, "structure": {"cell": {"a": 5.335, "b": 5.309, "c": 13.708, "beta": 100.19}, "sites": [["Rb", "2a", 0.2262, 0, 0.1068], ["Rb", "2a", 0.2588, 0.5022, 0.7045], ["Co", "2a", 0.001, 0.5075, 0.4484], ["Co", "2a", 0.5103, 0.0012, 0.5134], ["O", "2a", 0.2463, 0.7552, 0.5259], ["O", "2a", 0.2643, 0.2538, 0.528], ["Se", "2a", 0.1698, 0.4957, 0.2954], ["Se", "2a", 0.1732, 0.0013, 0.8576]], "relaxed_in": "r²SCAN+rVV10", "starting_structure": "a calculated one from the Open Quantum Materials Database"}, "ground_state": {"method": "r²SCAN+rVV10", "program": "our DFT code", "energy_above_hull_meV_per_atom": 209, "magnetic_order": "antiferromagnetic"}, "notes_on_the_results": {"notes": ["The highest energy at which Rb 4p holds most of the states is −11.14 eV, and the next band begins 3.20 eV above that.", "The remaining notes are on the crystal's structure and ground state.", "Started from a learned potential's guess instead, DFT relaxes the crystal into another form, with space group P2_1 and 22.48 Å³ per atom, which is 24 meV per atom lower, and which the energy above the hull doesn't count."]}, "run_times": {"this_property": ["Our DFT code, r²SCAN+rVV10 single point with density of states (16 atoms, 108 k-points, 605-point k-mesh for the density of states, spin-polarised): 13 min on 16 vCPUs (Intel Xeon)."]}}